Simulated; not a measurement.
{"formula": "AgCu3F6", "space_group": "C2/m", "property": "magnetic ground state among collinear orders", "method": {"name": "r²SCAN+U (U = 3 eV on Cu)", "program": "dft", "known_error": "It can choose the wrong order, or give one to a crystal that really has none, and on three antiferromagnets of divalent Cu in our tests, r²SCAN with a U made the strongest coupling 1.3 to 1.9 times the measured one. Its competing phases and elements may have used one too. Put on one zero, their energies agreed within 0.13 meV per atom in nine of ten, but about one magnetic run in fifty ended in another state."}, "notes": ["The moments are spins alone, and a site's is that within a sphere whose radius is about 0.4 of its atom's shortest bond.", "A label such as Cu2 counts that element's sites, in the structure's order.", "In our tests on five chlorides and bromides, the gap in r²SCAN with a U was up to 1.5 eV too narrow. We have tested no fluoride, whose gap may be several eV too narrow.", "Where Cu is beyond divalent, the gap and the moments can be false: r²SCAN with a U gave both to LaCuO₃, whose films are paramagnetic metals (Wang et al., arXiv:2504.07369, 2025).", "With a U, an order of the d orbitals can distort a crystal far more than it really does."], "caution": "Some of these results are doubtful; see the notes after them.", "values": {"magnetic_order": "antiferromagnetic", "kind_of_order_is_decided_in_this_method": true, "net_moment_μB_per_formula_unit": 0.0, "site_moments_μB": {"Cu2": [0.74, -0.74], "F2": [0.04, -0.04]}, "list_of_orders": [{"order": "spins opposed in all of the Cu2–Cu2 pairs at 3.14 Å, all at 3.65 Å, none at 5.43 Å and all at 6.20 Å", "energy_meV_per_magnetic_atom": -23}, {"order": "spins opposed in half of the Cu2–Cu2 pairs at 3.14 Å, all at 3.65 Å, half at 5.43 Å and none at 6.20 Å", "energy_meV_per_magnetic_atom": -22}, {"order": "the ground state's order (spins opposed in none of the Cu2–Cu2 pairs at 3.14 Å, all at 3.65 Å, all at 5.43 Å and all at 6.20 Å)", "energy_meV_per_magnetic_atom": -22}, {"order": "spins opposed in half of the Cu2–Cu2 pairs at 3.14 Å, all at 3.65 Å, half at 5.43 Å and all at 6.20 Å", "energy_meV_per_magnetic_atom": -21}, {"order": "parallel spins", "energy_meV_per_magnetic_atom": 0}]}, "structure": {"cell": {"a": 10.817, "b": 7.307, "c": 3.142, "beta": 92.59}, "sites": [["Ag", "2a", 0, 0, 0], ["Cu", "2b", 0, 0.5, 0], ["Cu", "4f", 0.25, 0.25, 0.5], ["F", "4i", 0.1895, 0, 0.4673], ["F", "8j", 0.1242, 0.2966, 0.8944]], "relaxed_in": "r²SCAN+U (U = 3 eV on Cu)", "starting_structure": "a calculated one from the Alexandria database"}, "ground_state": {"method": "r²SCAN+U", "program": "dft", "energy_above_hull_meV_per_atom": 90}, "notes_on_the_results": {"notes": ["By their coarse meshes of k-points, the list's energies can be several meV off.", "The crystal's relaxation began in space group Cmmm with 10 atoms in the primitive cell, and didn't keep that symmetry.", "Spins are parallel out to 3.14 Å, and opposed in all of the Cu2–Cu2 pairs at 3.65 Å and in all at 4.82 Å. The spins form alternating (110) layers, 3.0 Å apart. The pairs that F bridges at over 140° are Cu–F–Cu at 3.65 Å (140°), all opposed.", "This is the lowest state found from 15 collinear starts. The list's distances and energies, per magnetic atom, are from rougher runs with fewer k-points, on the structure relaxed from parallel spins. With the two compared states relaxed and with the full k-points, this state lies 24 meV per magnetic atom below parallel spins. The order that is lowest in the list has no final run to set against this one, so the pattern of the opposed spins is in doubt. The list leaves out further states, from −21 up. In the list, the state at 0 is a metal. The atoms that count as magnetic here are 2/3 of the Cu.", "The electrons with a U may settle in several states, and this is the lowest that a search found in this cell. The orbitals with a U have less symmetry than the starting structure, and the atoms were free to follow."]}}